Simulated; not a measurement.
{"formula": "K2Hg3Sn2S8", "space_group": "Aea2", "property": "the band gap in LAK, TASK, mTASK or HLE17, semilocal stand-ins for a hybrid", "method": {"name": "a meta-GGA made for gaps, starting from the crystal as relaxed in r²SCAN+rVV10", "program": "VASP 6.6.1", "settings": {"functional": "mTASK"}, "run_in": "mTASK", "in_general": "Each meta-GGA is self-consistent on the ground state's structure and magnetic order, without spin–orbit coupling. Against measured gaps, our mean signed errors for s–p semiconductors and for insulators over 4.5 eV were: TASK +0.1 and −0.5 eV, mTASK +0.4 and +0.5, LAK −0.2 and −2.4, HLE17 −0.3 and −1.7, and r²SCAN −0.6 and −2.5. All were low for oxides with empty d shells, and TASK averaged −0.7 in oxides and fluorides. VASP gives the levels, and our own scripts find the band edges. Any check in GPAW calls Libxc through a wrapper of our own for LAK and HLE17, and makes some of its PAW files afresh."}, "values": {"band_gap_in_mTASK_in_eV": 2.41, "excess_of_the_least_direct_gap_over_the_band_gap_in_mTASK_in_eV": 0.65}, "structure": {"cell": {"a": 19.596, "b": 9.959, "c": 8.32}, "sites": [["K", "8b", 0.1203, 0.213, 0], ["Hg", "4a", 0, 0, 0.3497], ["Hg", "8b", 0.2448, 0.4648, 0.1837], ["Sn", "8b", 0.1315, 0.2188, 0.5017], ["S", "8b", 0.0275, 0.2308, 0.3432], ["S", "8b", 0.124, 0.0163, 0.6608], ["S", "8b", 0.1331, 0.4212, 0.6614], ["S", "8b", 0.2308, 0.2158, 0.343]], "relaxed_in": "r²SCAN+rVV10", "starting_structure": "a measured one from the Crystallography Open Database"}, "notes_on_the_results": {"notes": ["Band gap in mTASK, by VASP, on the structure that r²SCAN+rVV10 gave: 2.41 eV, indirect, from the zone-boundary point k = (0, 1, 0) to Γ. The least direct gap is 3.06 eV, at the zone-boundary point k = (0, 1, 0). Here k is in the reciprocal axes of the conventional cell.", "Band gap in r²SCAN+rVV10 itself, by our DFT code in the ground state: 1.55 eV, indirect, from the zone-boundary point k = (0, 1, 0) to Γ."]}, "run_times": {"this_calculation": ["VASP, mTASK ground state and band-edge search (30 atoms, 16 k-points): 47 min on 16 vCPUs (AMD EPYC)."]}}